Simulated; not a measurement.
{"formula": "NaAgRe2O8", "space_group": "C2/m", "property": "band gap", "method": {"name": "HSE06, without phonons or spin–orbit coupling, but for the values that name the coupling", "program": "dft", "known_error": "In our tests on 25 oxides of early transition metals to which it gave 2 to 4 eV, HSE06 missed the measured gap, mostly an edge of absorption, by 0.4 eV on average, and was usually too wide."}, "notes": ["The change that spin–orbit coupling makes to the gap is from HSE06 made self-consistent with it.", "Coordinates of k are in the reciprocal axes of the conventional cell."], "caution": "The crystal's structure or ground state is in some doubt; see the notes after the results.", "structure": {"cell": {"a": 10.658, "b": 5.976, "c": 5.889, "beta": 108.29}, "sites": [["Na", "2a", 0, 0, 0], ["Ag", "2d", 0, 0.5, 0.5], ["Re", "4i", 0.2024, 0, 0.6826], ["O", "4i", 0.1504, 0, 0.3731], ["O", "4i", 0.3731, 0, 0.7805], ["O", "8j", 0.1364, 0.233, 0.7797]], "relaxed_in": "r²SCAN+rVV10", "starting_structure": "a calculated one from the Alexandria database"}, "values": {"band_gap_eV": 3.99, "gap_type": "indirect", "valence_top_at": "zone-boundary point k = (1, 0, −0.5)", "conduction_bottom_at": "zone-boundary point k = (0.5, 0.5, −0.5)", "least_direct_gap_eV": 4.05, "least_direct_gap_at": "zone-boundary point k = (0.5, 0.5, −0.5)", "band_gap_with_spin_orbit_eV": 3.93, "least_direct_gap_with_spin_orbit_eV": 3.99}, "ground_state": {"method": "r²SCAN+rVV10", "program": "dft", "energy_above_hull_meV_per_atom": 73, "band_gap_eV": 2.8, "band_gap_with_spin_orbit_eV": 2.73, "magnetic_order": "none"}, "notes_on_the_results": {"notes": ["The remaining notes are on the crystal's structure and ground state.", "The crystal's relaxation moved far from the starting structure.", "The crystal's strongest bonds, judged by their lengths, formed layers before its relaxation, and now form a three-dimensional network."]}, "run_times": {"this_property": ["HSE06 single point with band energies, 2 runs (12 atoms): 10 s (60 k-points, bands at 3 k-points) and 15 s (24 k-points, bands at 2 k-points) on 16 vCPUs.", "HSE06+SOC single point with band energies (12 atoms, 24 k-points, bands at 2 k-points): 92 s on 16 vCPUs (Intel Xeon).", "Together these used 31 vCPU-minutes."]}}